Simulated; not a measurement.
{"formula": "C14H12Cl2CuN4S2", "space_group": "P2_1", "property": "refractive index and optical absorption", "method": {"name": "r²SCAN+rVV10 by independent particles, moved to HSE06's gap, without excitons, local fields, phonons or spin–orbit coupling", "program": "dft", "known_error": "We have no test on magnets, and in our tests on 54 other crystals with direct gaps over 1.2 eV, it missed the refractive index measured below the gap by 3% on average."}, "notes": ["The onsets share the error of HSE06's gap. In our tests on 44 magnetic insulators of 3d metals, HSE06 missed the measured gap, mostly an edge of absorption, by 0.7 eV on average, and was usually too wide.", "Coordinates of k are in the reciprocal axes of the conventional cell.", "The remaining notes are on the crystal's structure and ground state.", "r²SCAN binds monovalent Cu in halides too weakly against divalent Cu and the metal, by 0.3 to 0.5 eV for each Cu atom in our tests against measurement. So it makes the real CuCl, CuBr and CuI unstable, and halides with less Cu too stable.", "Without a U, the gap in r²SCAN+rVV10 of a compound with moments on an open d shell can be several times too narrow.", "r²SCAN+rVV10 can choose the wrong magnetic order, or give one to a crystal that really has none."], "caution": "Some of these results are doubtful; see the notes after them.", "values": {"refractive_index_at_long_wavelengths": 1.9, "electronic_permittivity": 3.59, "refractive_index_at_589_nm": 1.96, "refractive_index_at_589_nm_by_polarisation": {"at 52° from a": 1.92, "along b": 1.95, "at 34° from c": 2.0}, "birefringence_at_long_wavelengths": 0.072, "birefringence_at_589_nm": 0.072, "abbe_number": null, "onset_of_direct_absorption_at_1_per_μm_eV": 2.82, "onset_above_band_gap_eV": 0.38, "onset_of_direct_absorption_at_10_per_μm_eV": 4.69, "direct_absorption_at_589_nm_per_μm": 0, "efficiency_of_an_ideal_solar_cell_0.5_μm_thick_by_direct_absorption_percent": 3.9}, "structure": {"cell": {"a": 6.278, "b": 12.906, "c": 9.918, "beta": 108.52}, "sites": [["Cu", "2a", 0.2419, 0.0002, 0.1136], ["C", "2a", 0.0014, 0.5988, 0.4246], ["C", "2a", 0.0228, 0.5439, 0.5485], ["C", "2a", 0.0954, 0.4347, 0.7609], ["C", "2a", 0.1378, 0.0508, 0.3804], ["C", "2a", 0.1396, 0.8176, 0.6782], ["C", "2a", 0.1607, 0.8769, 0.7985], ["C", "2a", 0.1861, 0.1615, 0.6293], ["C", "2a", 0.3011, 0.822, 0.6087], ["C", "2a", 0.3245, 0.1146, 0.4352], ["C", "2a", 0.3467, 0.1693, 0.5594], ["C", "2a", 0.3458, 0.9421, 0.8493], ["C", "2a", 0.4271, 0.5643, 0.0186], ["C", "2a", 0.4877, 0.886, 0.6587], ["C", "2a", 0.4929, 0.4458, 0.2217], ["N", "2a", 0.0895, 0.99, 0.259], ["N", "2a", 0.1788, 0.3683, 0.8672], ["N", "2a", 0.3448, 0.6335, 0.9158], ["N", "2a", 0.3899, 0.0081, 0.9655], ["H", "2a", -0.0047, 0.7672, 0.6379], ["H", "2a", 0.0356, 0.8721, 0.8524], ["H", "2a", 0.1265, 0.5924, 0.3707], ["H", "2a", 0.0755, 0.336, 0.9159], ["H", "2a", 0.2079, 0.2037, 0.7271], ["H", "2a", 0.2064, 0.6744, 0.9149], ["H", "2a", 0.2787, 0.7761, 0.5137], ["H", "2a", 0.331, 0.3354, 0.88], ["H", "2a", 0.4478, 0.1223, 0.3803], ["H", "2a", 0.3863, 0.3892, 0.3949], ["H", "2a", 0.4535, 0.666, 0.871], ["H", "2a", 0.4909, 0.219, 0.6044], ["S", "2a", 0.2327, 0.4566, 0.6349], ["S", "2a", 0.288, 0.5374, 0.1421], ["Cl", "2a", 0.1643, 0.1751, 0.0886], ["Cl", "2a", 0.3284, 0.827, 0.1475]], "relaxed_in": "r²SCAN+rVV10", "starting_structure": "a measured one from the Crystallography Open Database"}, "ground_state": {"method": "r²SCAN+rVV10", "program": "dft", "energy_above_hull_meV_per_atom": 211, "magnetic_order": "antiferromagnetic", "kind_of_order_is_decided_in_this_method": false}, "notes_on_the_results": {"notes": ["Every transition is moved up by 1.31 eV, which makes the least direct gap 2.45 eV, as in HSE06. That is also its band gap, to within 0.02 eV.", "The transition across r²SCAN+rVV10's least direct gap, at a point near k = (0.38, 0, −0.15), is forbidden or nearly so: its Kane energy 2|p|²/m is under 0.01 eV. The first transition at that point whose mean Kane energy is 1 eV or more lies 2.77 eV higher.", "Direct absorption that is under 1 per μm, but can still matter in a thick piece, begins at the least direct gap of 2.45 eV.", "Some polarisation reaches 1 per μm at 2.49 eV, and each has done so by 3.95 eV. But they don't all reach it at once until 5.00 eV.", "Up to 9 eV, the mean ε₂, smoothed by 0.1 eV, has 6 peaks, of which the lowest in energy and the most prominent are 0.25 at 3.2 eV, 6.8 at 5.3 eV, 5.6 at 5.8 eV and 2.5 at 8.7 eV.", "The mean index rises by 0.0435 from 656 to 486 nm, for an Abbe number of 22.0, which doesn't count, since the crystal absorbs at or near those wavelengths.", "Sunlight (AM1.5G) offers 7.0 mA/cm² above the band gap of 2.44 eV, of which a film 500 nm thick on a mirror, with no reflection at its front, absorbs 2.0. With only the radiative loss of a perfect absorber with that gap, a film's efficiency would be 3.9%. That is as uncertain as the absorption near the edge.", "The shift exceeds the gap that it corrects, so the strength of the absorption near the edge is uncertain. Where that absorption is strong, the index is uncertain too, even at long wavelengths. In a magnet one shift for all transitions is crude, and those within an ion's own shell, which colour many such crystals, are missing.", "The remaining notes are on the crystal's structure and ground state.", "Its volume ends 5% smaller than in the measured structure from which it began. The calculation leaves out thermal and zero-point expansion.", "The magnetic order is undecided, since the lowest states are too close to rank with confidence."]}, "run_times": {"this_property": ["HSE06 single point with band energies (70 atoms, 12 k-points, bands at 8 k-points, spin-polarised): 1.9 min on 32 vCPUs (AMD EPYC).", "r²SCAN+rVV10 single point with independent-particle optics (70 atoms, 48 k-points, 311 bands, k·p interpolation between the k-points, spin-polarised): 3.4 min on 16 vCPUs (AMD EPYC).", "r²SCAN+rVV10 single point with independent-particle optics (70 atoms, 48 k-points, 1 k-point for the optics, 85 empty bands, spin-polarised): 3.1 min on 16 vCPUs (AMD EPYC).", "Together these used 2.7 vCPU-hours."]}}